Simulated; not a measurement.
{"formula": "GdNi3", "space_group": "R-3m", "property": "surface energy and work function", "of": {"face": "(0 0 0 1)", "termination": "half a plane of Ni, with Gd at 0.68 Å beneath it as cut"}, "method": {"name": "r²SCAN on a slab", "program": "dft", "known_error": "In our r²SCAN tests on four faces of Fe and Ni, work functions were 0.25 to 1.0 eV too low, and Fe's mean surface energy matched measurement; other magnets' are untested."}, "notes": ["The slab was started in the crystal's magnetic order, and no other was tried at the face.", "The surface stress is rough: in our test on one face of a metal, it went from 0.8 to 1.9 N/m with the mesh and the thickness.", "The moments are sizes, for each element's outermost atoms, however deep those lie. Each is within a sphere whose radius is about 0.4 of its atom's shortest bond, so a change in that bond at the face changes the value by that alone.", "The cut leaves half of one plane on each side, and a face that ends in a whole plane can have very different values.", "The cut breaks 42.4 Gd–Ni (2.94 to 3.11 Å), 14.1 Gd–Gd (3.17 Å) and 14.1 Ni–Ni (2.52 Å) bonds per nm², for the two new faces together.", "The slab is bare and stoichiometric. A learned potential (PET-OMat, with Tb for Gd) chose its cut and starting positions, from which r²SCAN relaxed it. A reconstruction may have been missed, and no other thickness was tried.", "The remaining notes are on the crystal's structure and ground state.", "r²SCAN can give a metal moments that are too large, or that the real one lacks, and can choose the wrong order."], "structure": {"cell": {"a": 4.949, "c": 24.212}, "sites": [["Gd", "3a", 0, 0, 0], ["Gd", "6c", 0, 0, 0.1384], ["Ni", "3b", 0, 0, 0.5], ["Ni", "6c", 0, 0, 0.3331], ["Ni", "18h", 0.1663, 0.8337, 0.2524]], "relaxed_in": "r²SCAN", "starting_structure": "a measured one from the Crystallography Open Database", "slab": {"atoms": 48, "thickness_A": 16.1, "surface_cell": {"a": 4.95, "b": 8.57, "gamma": 90.0}}}, "values": {"surface_energy_J_per_m2": 1.55, "work_function_eV": 3.05, "tensile_surface_stress_averaged_over_directions_N_per_m": 3.4, "outer_atoms_move_out_from_slab_middle_A": {"Ni": -0.23}, "moment_within_spheres_of_topmost_atoms_μB": {"Gd": 7.17, "Ni": 0.35}, "their_moment_within_spheres_in_the_crystal_μB": {"Gd": 7.14, "Ni": 0.2}}, "ground_state": {"method": "r²SCAN", "program": "dft", "energy_above_hull_meV_per_atom": 0, "magnetic_order": "ferrimagnetic"}, "notes_on_the_results": {"notes": ["Another cut of this face gives 1.57 J/m², as the mean of its two sides."]}, "run_times": {"this_property": ["The learned potential PET-OMat, first guess at the structure, which DFT may not use (12 atoms): 11 s on 4 vCPUs (AMD EPYC).", "The learned potential PET-OMat, screening and relaxations of candidate slabs, 3 runs (at most 96 atoms): from 66 s (1 face) to 4.3 min (12 faces) on 16 vCPUs, summing to 6.9 min.", "r²SCAN relaxation in a fixed cell (24 atoms, 64 k-points, spin-polarised, cell with vacuum, 4 steps): 3.2 min on 4 vCPUs (Intel Xeon Platinum 8488C).", "r²SCAN relaxation in a fixed cell, 2 runs (spin-polarised, cell with vacuum): 3.2 min (36 atoms, 64 k-points, 4 steps) and 5.8 min (72 atoms, 20 k-points, 5 steps) on 16 vCPUs (AMD EPYC).", "r²SCAN single point, 2 runs (spin-polarised): 6.4 min (12 atoms, 1,089 k-points) and 7.2 min (24 atoms, 121 k-points, cell with vacuum) on 4 vCPUs (Intel Xeon Platinum 8259CL).", "r²SCAN single point, 2 runs (spin-polarised, cell with vacuum): 4.0 min (36 atoms, 121 k-points) and 6.6 min (72 atoms, 42 k-points) on 16 vCPUs (AMD EPYC).", "r²SCAN relaxation in a fixed cell, 2 runs (40 k-points, spin-polarised, cell with vacuum, 4 steps): 2.2 min (36 atoms) and 3.2 min (48 atoms) on 16 vCPUs (AMD EPYC).", "r²SCAN single point, 3 runs (spin-polarised): from 7 s (36 atoms, 77 k-points, cell with vacuum) to 12 s (24 atoms, 672 k-points) on one H100 GPU, summing to 28 s.", "r²SCAN single point, 3 runs (spin-polarised): from 99 s (12 atoms, 1,309 k-points) to 9.0 min (24 atoms, 693 k-points) on 16 vCPUs (AMD EPYC), summing to 13 min.", "Together these used 13 vCPU-hours and 28 s of an H100.", "These runs were for 5 cuts of its faces together."]}}